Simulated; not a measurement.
{"formula": "Rb2TlYF6", "space_group": "P2_1/c", "property": "electric field gradients and quadrupole couplings", "method": {"name": "r²SCAN", "program": "dft", "known_error": "In our tests on 74 crystals, 83 quadrupole couplings of various elements lay typically 10% from the measured ones, and within 25% four times in five, though small ones can be far off."}, "notes": ["The gradients are for atoms at rest. Vzz is the tensor's principal value of largest size. A coupling is the size of eQVzz/h, for the isotope's tabulated quadrupole moment Q (Stone, IAEA, INDC(NDS)-0833, 2021). A site's number counts its element's sites in the structure's order.", "Spin–orbit coupling is left out, which can move the gradients at and beside Tl. In our tests it moved some heavy elements' by next to nothing, and Bi's in Bi₂Se₃ by over half.", "We haven't compared a gradient at Tl with measurement, so the known error doesn't cover it.", "The remaining notes are on the crystal's structure and ground state.", "The gap of a halide in r²SCAN is typically 25 to 35% too narrow, by our tests.", "With spin–orbit coupling a gap in r²SCAN is usually too narrow, so it needn't be nearer the real one than the gap without."], "caution": "Some of these results are doubtful; see the notes after them.", "structure": {"cell": {"a": 6.552, "b": 6.81, "c": 11.287, "beta": 124.67}, "sites": [["Rb", "4e", 0.2293, 0.0493, 0.7463], ["Tl", "2a", 0, 0, 0], ["Y", "2d", 0.5, 0, 0.5], ["F", "4e", 0.1881, 0.1779, 0.4554], ["F", "4e", 0.2599, 0.7425, 0.4311], ["F", "4e", 0.3879, 0.0543, 0.2808]], "relaxed_in": "r²SCAN", "starting_structure": "a calculated one from the Alexandria database"}, "values": {"sites": {"Rb": {"Vzz_1e21_V_per_m2": -2.91, "asymmetry": 0.81, "Vzz_axis": "at 70° to its shortest bond (to F)", "isotope": "87Rb", "quadrupole_coupling_size_MHz": 9.41, "highest_NQR_line_MHz": 5.19}, "Tl": {"Vzz_1e21_V_per_m2": -4.14, "asymmetry": 0.54}, "Y": {"Vzz_1e21_V_per_m2": 1.67, "asymmetry": 0.11}, "F1": {"Vzz_1e21_V_per_m2": 1.1, "asymmetry": 0.55}, "F2": {"Vzz_1e21_V_per_m2": 1.27, "asymmetry": 0.41}, "F3": {"Vzz_1e21_V_per_m2": 1.22, "asymmetry": 0.23}}}, "ground_state": {"method": "r²SCAN", "program": "dft", "energy_above_hull_meV_per_atom": 38, "magnetic_order": "none"}, "notes_on_the_results": {"notes": ["Where the asymmetry is near 1, Vzz's sign and axis say little."]}, "run_times": {"this_property": ["r²SCAN single point with electric field gradients (20 atoms, 96 k-points): 9 s on 16 vCPUs (Intel Xeon)."]}}